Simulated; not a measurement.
{"formula": "Ni7As2Te", "space_group": "I4/mmm", "property": "electric field gradients and quadrupole couplings", "method": {"name": "r²SCAN", "program": "our DFT code", "known_error": "In our tests on 74 crystals, 83 quadrupole couplings of various elements lay typically 10% from the measured ones, and within 25% four times in five, though small ones can be far off."}, "notes": ["The gradients are for atoms at rest. Vzz is the tensor's principal value of largest size. A coupling is the size of eQVzz/h, for the isotope's tabulated quadrupole moment Q (Stone, IAEA, INDC(NDS)-0833, 2021). A site's number counts its element's sites in the structure's order.", "Spin–orbit coupling is left out, which can move the gradients at and beside Te. In our tests it moved some heavy elements' by next to nothing, and Bi's in Bi₂Se₃ by over half."], "caution": "Some of these results are doubtful; see the notes after them.", "values": {"sites": {"Ni1": {"Vzz_1e21_V_per_m2": -1.61, "asymmetry": 0.0, "isotope": "61Ni", "quadrupole_coupling_size_MHz": 6.31, "highest_NQR_line_MHz": 3.16}, "Ni2": {"Vzz_1e21_V_per_m2": 0.65, "asymmetry": 0.0, "isotope": "61Ni", "quadrupole_coupling_size_MHz": 2.55, "highest_NQR_line_MHz": 1.27}, "Ni3": {"Vzz_1e21_V_per_m2": -1.05, "asymmetry": 0.25, "isotope": "61Ni", "quadrupole_coupling_size_MHz": 4.12, "highest_NQR_line_MHz": 2.08}, "As": {"Vzz_1e21_V_per_m2": 3.8, "asymmetry": 0.0, "Vzz_axis": "along c", "isotope": "75As", "quadrupole_coupling_size_MHz": 28.6, "highest_NQR_line_MHz": 14.3}, "Te": {"Vzz_1e21_V_per_m2": -0.84, "asymmetry": 0.0}}}, "structure": {"cell": {"a": 3.83, "c": 17.787}, "sites": [["Ni", "2a", 0, 0, 0], ["Ni", "4d", 0, 0.5, 0.25], ["Ni", "8g", 0, 0.5, 0.0995], ["As", "4e", 0, 0, 0.1733], ["Te", "2b", 0, 0, 0.5]], "relaxed_in": "r²SCAN", "starting_structure": "a calculated one from the Alexandria database"}, "ground_state": {"method": "r²SCAN", "program": "our DFT code", "energy_above_hull_meV_per_atom": 87, "magnetic_order": "none"}, "notes_on_the_results": {"notes": ["By Löwdin's projections, As's p orbital along the axis of Vzz holds 1.30 electrons, and the two across it 1.34 each on average. These counts move charge from anions to cations, so they compare only between sites with like neighbours, and to about 0.03 electron. In our tests an imbalance of under 0.2 electron followed the gradient poorly.", "The gradient at Ni1, Ni2 and Ni3 is less sure than the known error says. In our repeats of gradients over 0.3 × 10²¹ V/m² that passed our other checks, our DFT code's and VASP's sizes differed by over a quarter at 17 of 48 sites of Ni and 12 of 44 of Ir, against 4% of all others.", "At Ni1, Ni2, Ni3 and Te, a coarser mesh of k-points may change the gradient by up to a quarter, or by 0.04 × 10²¹ V/m² where it is small."]}, "run_times": {"this_property": ["Our DFT code, r²SCAN single point with electric field gradients, 2 runs (10 atoms): 19 s (1,600 k-points) and 33 s (3,087 k-points) on 16 vCPUs (Intel Xeon).", "Our DFT code, r²SCAN single point (10 atoms, 675 k-points): 59 s on 4 vCPUs (Intel Xeon).", "Together these used 18 vCPU-minutes."]}}